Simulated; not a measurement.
{"formula": "MnGaCr2Te6", "space_group": "R3", "property": "Bader charges", "method": {"name": "r²SCAN+rVV10, with Bader's analysis of the density", "program": "our DFT code", "known_error": "In our tests on over 100 crystals, our DFT code's and VASP's mean charges of an element differed by 0.01 e in the median, and by about 0.3 e at most, in perchlorates, where our DFT code's match a calculation with all the electrons."}, "notes": ["A Bader charge is not an oxidation state: in a salt it's usually smaller, and in an alloy it also counts how the atoms share the space.", "Our own script averages the atoms' charges, and gives any maximum of the density on a bond between two like atoms of a non-metal or metalloid to those atoms.", "Electrons between the atoms, as in an electride, count as an atom's unless the density has a maximum there.", "The values leave out spin–orbit coupling.", "The remaining notes are on the crystal's structure and ground state.", "r²SCAN+rVV10 can give a metal moments that are too large, or that the real one lacks, and can choose the wrong order."], "caution": "The crystal's structure or ground state is in some doubt; see the notes after the results.", "structure": {"cell": {"a": 6.957, "c": 18.632}, "sites": [["Mn", "3a", 0, 0, 0], ["Ga", "3a", 0, 0, 0.4922], ["Cr", "3a", 0, 0, 0.1933], ["Cr", "3a", 0, 0, 0.6892], ["Te", "9b", -0.0015, 0.6884, 0.5964], ["Te", "9b", 0.0314, 0.3542, 0.7627]], "relaxed_in": "r²SCAN+rVV10", "starting_structure": "a calculated one from the Alexandria database"}, "values": {"mean_charges_e": {"Mn": 0.93, "Ga": 0.7, "Cr": 0.99, "Te": -0.6}, "mean_basin_volumes_Å3": {"Mn": 12.9, "Ga": 15.4, "Cr": 12.6, "Te": 34.4}}, "ground_state": {"method": "r²SCAN+rVV10", "program": "our DFT code", "energy_above_hull_meV_per_atom": 92, "magnetic_order": "ferromagnetic"}, "notes_on_the_results": {"notes": ["The remaining notes are on the crystal's structure and ground state.", "The Mn ions lie on a symmetry axis and, by a rough count from the net moment, may have their d level partly filled, and no run started from a Jahn–Teller distortion that alternates from ion to ion. So r²SCAN+rVV10 could have missed a gap that needs such a distortion, or an order of the orbitals or charges."]}, "run_times": {"this_property": ["Our DFT code, r²SCAN+rVV10 single point with Bader charges (10 atoms, 7×7×7 k-mesh, spin-polarised): 85 s on 16 vCPUs (AMD EPYC)."]}}